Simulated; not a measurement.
{"formula": "Cs2RbF3", "space_group": "I4/mmm", "property": "phonon spectrum", "method": {"name": "harmonic phonons by finite displacements in r²SCAN", "program": "The DFT code for the forces and phonopy 4.13 for the interpolation, with our own scripts for the force constants and sums", "known_error": "In our tests of r²SCAN on insulators without moments, the highest optical frequency at Γ, without any longitudinal shift, was typically 1.3% from the measured one (91 crystals) and the entropy at 298 K 1.2% (62), with nine in ten within about 6 and 4%, but one soft polar mode was 30% too low."}, "notes": ["The force constants are from frozen waves at 14 distinct wavevectors, on a superlattice that is at least 25 Å across.", "The LO–TO splitting is from Born charges and ε∞ found by perturbation theory with r²SCAN.", "The optical frequencies at Γ are without the shift of the longitudinal modes.", "The sums over the modes are given whether or not the crystal survives to each temperature, and leave out anharmonicity and thermal expansion.", "An instability between the calculated wavevectors could be missed, as could a weak one to a uniform strain.", "The Debye temperature is that of a Debye spectrum with the same mean frequency, and can lie far from the usual one, which rests on the sound waves.", "The dispersion's lines are in the reciprocal axes of the conventional cell, and run from Γ up to the wave that doubles the primitive cell. A point with * is interpolated, which is least sure for the lowest branches, and can make a real mode imaginary. At ζ = 0 the longitudinal modes have their shift for that direction.", "Wavevectors q are in the reciprocal axes of the conventional cell.", "The remaining notes are on the crystal's structure and ground state.", "The gap of a halide in r²SCAN is typically 25 to 35% too narrow, by our tests."], "values": {"has_imaginary_modes": false, "highest_frequency_cm-1": 261, "optical_frequencies_at_gamma_cm-1": [36, 36, 44, 44, 80, 95, 98, 98, 134, 148, 148, 149, 149, 171, 201], "highest_longitudinal_frequency_at_gamma_cm-1": 261, "frequencies_at_zone_boundary_cm-1": {"q = (0, 0, 1)": [23, 23, 24, 24, 46, 46, 55, 62, 87, 98, 98, 148, 148, 148, 148, 149, 209, 257], "q = (1/2, 1/2, 0)": [42, 42, 52, 57, 61, 67, 71, 79, 81, 117, 117, 138, 151, 153, 154, 155, 155, 184], "q = (1/2, 0, 1/2)": [50, 50, 50, 55, 55, 64, 87, 92, 101, 106, 129, 141, 163, 164, 168, 197, 227, 239]}, "dispersion_cm-1": {"(ζ, 0, 0)": {"ζ = 0": [0, 0, 0, 36, 36, 44, 44, 80, 95, 98, 114, 134, 148, 149, 149, 171, 201, 250], "ζ = 1/4*": [27, 37, 49, 50, 56, 60, 62, 83, 92, 101, 126, 137, 154, 156, 165, 186, 216, 242], "ζ = 1/2*": [49, 50, 50, 55, 55, 63, 86, 95, 99, 105, 129, 140, 163, 164, 168, 197, 228, 239], "ζ = 3/4*": [41, 42, 43, 45, 53, 66, 71, 76, 84, 102, 119, 142, 155, 156, 165, 171, 225, 254], "ζ = 1": [23, 23, 24, 24, 46, 46, 55, 62, 87, 98, 98, 148, 148, 148, 148, 149, 209, 257]}, "(ζ, ζ, 0)": {"ζ = 0": [0, 0, 0, 36, 36, 44, 44, 80, 95, 98, 114, 134, 148, 149, 149, 171, 201, 250], "ζ = 1/8*": [18, 18, 42, 45, 53, 53, 53, 77, 92, 101, 122, 136, 150, 151, 161, 178, 208, 241], "ζ = 1/4*": [32, 32, 53, 55, 59, 68, 76, 82, 92, 106, 127, 136, 152, 154, 166, 179, 211, 213], "ζ = 3/8*": [40, 40, 53, 56, 64, 76, 76, 83, 84, 114, 123, 137, 154, 154, 161, 162, 176, 195], "ζ = 1/2": [42, 42, 52, 57, 61, 67, 71, 79, 81, 117, 117, 138, 151, 153, 154, 155, 155, 184]}, "(0, 0, ζ)": {"ζ = 0": [0, 0, 0, 36, 36, 44, 44, 80, 98, 98, 99, 148, 148, 149, 149, 171, 183, 261], "ζ = 1/4*": [6, 6, 16, 35, 35, 44, 44, 79, 98, 98, 98, 148, 148, 149, 149, 165, 190, 261], "ζ = 1/2*": [12, 12, 32, 32, 32, 45, 45, 75, 93, 98, 98, 148, 148, 149, 149, 156, 199, 260], "ζ = 3/4*": [18, 18, 28, 28, 45, 46, 46, 68, 89, 98, 98, 148, 148, 149, 149, 151, 206, 258], "ζ = 1": [23, 23, 24, 24, 46, 46, 55, 62, 87, 98, 98, 148, 148, 148, 148, 149, 209, 257]}}, "density_of_states": {"bin_width_cm-1": 20, "percent_of_modes": [0, 5, 22, 12, 11, 6, 7, 14, 10, 3, 4, 3, 2]}, "mean_frequency_cm-1": 111, "mean_frequency_by_element_cm-1": {"Cs": 64, "Rb": 73, "F": 156}, "debye_temperature_of_the_mean_frequency_K": 214, "widest_gap_cm-1": 0, "zero_point_energy_meV_per_atom": 20.7, "vibrational_free_energy_meV_per_atom": {"50 K": 19, "100 K": 12, "200 K": -18, "298 K": -58, "600 K": -228, "1000 K": -512}, "vibrational_entropy_J_per_K_mol_atoms": {"50 K": 8.6, "100 K": 19.9, "200 K": 35.1, "298 K": 44.6, "600 K": 61.8, "1000 K": 74.4}, "isochoric_heat_capacity_J_per_K_mol_atoms": {"50 K": 12.6, "100 K": 19.7, "200 K": 23.4, "298 K": 24.2, "600 K": 24.8, "1000 K": 24.9}, "isochoric_specific_heat_at_298_K_J_per_g_K": 0.356, "mean_on_site_force_constant_N_per_m": {"Cs": 39, "Rb": 31, "F": 29}, "rms_displacement_along_one_axis_at_298_K_Å": {"Cs": 0.148, "Rb": 0.16, "F": 0.168}, "rms_displacement_along_one_axis_at_0_K_Å": {"Cs": 0.048, "Rb": 0.056, "F": 0.081}, "rms_displacement_by_axis_at_298_K_Å": {"Cs": {"c": 0.153, "perpendicular to c": 0.145}, "Rb": {"c": 0.142, "perpendicular to c": 0.168}, "F": {"c": 0.165, "perpendicular to c": 0.169}}}, "structure": {"cell": {"a": 4.175, "c": 17.682}, "sites": [["Cs", "4e", 0, 0, 0.3346], ["Rb", "2a", 0, 0, 0], ["F", "2b", 0, 0, 0.5], ["F", "4e", 0, 0, 0.1591]], "relaxed_in": "r²SCAN", "starting_structure": "a calculated one, made by putting other elements into a structure from the Materials Project or the Crystallography Open Database and relaxing it with the learned potential PET-OMat"}, "ground_state": {"method": "r²SCAN", "program": "dft", "energy_above_hull_meV_per_atom": 10, "magnetic_order": "none"}, "notes_on_the_results": {"notes": ["The zone's boundary is listed only where a wave doubles the cell. The softest mode there has 88% of its kinetic energy on Cs and 12% on F, and moves the atoms mostly perpendicular to c.", "The spectrum has no gap wider than 6 cm⁻¹."]}, "run_times": {"this_property": ["r²SCAN single point, 35 runs: from 3 s (6 atoms, 72 k-points) to 10 s (18 atoms, 24 k-points) on 4 vCPUs (AMD EPYC), summing to 4.4 min.", "r²SCAN single point, 37 runs (36 atoms, 12 k-points): 7 to 59 s each on 16 vCPUs, summing to 6.5 min.", "r²SCAN DFPT permittivity and Born charges with their ground state (6 atoms, 64 k-points, further k-points of its own for the field's response): 8 s on 4 vCPUs (AMD EPYC).", "phonopy, phonon spectrum and thermal properties from given force constants (6 atoms): 2 s on 4 vCPUs (AMD EPYC).", "phonopy, phonon density of states from given force constants (6 atoms): 2 s on 4 vCPUs (AMD EPYC).", "phonopy, phonon dispersion from given force constants (6 atoms): 1 s on 4 vCPUs (AMD EPYC).", "Together these used 2.0 vCPU-hours."]}}